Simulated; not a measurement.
{"formula": "La3MgIn2", "space_group": "P-3m1", "property": "phonon-limited electrical resistivity", "method": {"name": "Harmonic phonons and their coupling to the electrons by linear response in r²SCAN, without spin–orbit coupling, and then the Boltzmann equation, whose result our own script scales to the converged plasma energy", "program": "dft", "known_error": "In our tests it gave 0.35 to 1.6 times the measured resistivities of 37 compounds, and typically 0.85 times."}, "notes": ["The mesh of phonons stands for a supercell 11 Å wide. The electrons' smearing of 0.4 eV, with which the phonons were calculated, can hide a weak charge-density wave. For the sums over the Fermi surface, the phonons and their coupling were interpolated onto a much denser mesh.", "The resistivity that is given without an axis is the inverse of the conductivity's mean over directions, the mean free path is a mean too, and the plasma energy a root mean square.", "Spin fluctuations are left out, and if they are strong here they would add to the resistivity.", "In our tests on 20 superconductors, λ in r²SCAN was typically 1.5 times the value inferred from experiment."], "values": {"resistivity_300K_microohm_cm": 140, "resistivity_by_axis_300K_microohm_cm": {"a": 140, "c": 140}, "resistivity_rise_300K_percent_per_K": 0.34, "resistivity_77K_microohm_cm": 31, "resistivity_of_8nm_wire_along_best_of_three_axes_300K_microohm_cm": 180, "current_weighted_mean_free_path_300K_nm": 3.8, "drude_lifetime_300K_fs": 8.0, "electronic_thermal_conductivity_by_wiedemann_franz_300K_W_per_m_K": 5.3, "plasma_energy_eV": 2.1, "plasma_energy_by_axis_eV": {"a": 2.1, "c": 2.1}, "root_mean_square_fermi_speed_1e6_m_per_s": 0.26, "states_of_both_spins_at_fermi_level_per_eV_per_atom": 0.76, "electron_phonon_coupling_lambda": 0.46, "transport_electron_phonon_coupling": 0.54, "phonon_energy_below_which_half_of_the_transport_coupling_lies_meV": 6.5, "phonon_energy_below_which_half_of_the_resistivity_at_77K_lies_meV": 5.5}, "structure": {"cell": {"a": 5.604, "c": 13.741}, "sites": [["La", "2c", 0, 0, 0.2469], ["La", "2d", "1/3", "2/3", 0.0786], ["La", "2d", "1/3", "2/3", 0.5806], ["Mg", "2d", "1/3", "2/3", 0.3302], ["In", "1a", 0, 0, 0], ["In", "1b", 0, 0, 0.5], ["In", "2d", "1/3", "2/3", 0.8234]], "relaxed_in": "r²SCAN", "starting_structure": "a calculated one from the Alexandria database"}, "ground_state": {"method": "r²SCAN", "program": "dft", "energy_above_hull_meV_per_atom": 28, "magnetic_order": "none"}, "notes_on_the_results": {"notes": ["In μΩ cm, the resistivity is 1207 times the transport coupling, λ_tr, over the square of the plasma energy in eV, times 0.99 for how fully 300 K excites the phonons, and times 0.96 for the rest: the current favours the states that scatter least, and the bands change within kT of the Fermi level. The rise with temperature and the value at 77 K are by Ziman's formula, which at 77 K lay 10 to 80% above the full Boltzmann equation in our tests.", "The wire is a square one along c, the best of three directions at right angles, whose walls scatter every electron diffusely. Wires in other directions may differ: in our two tests on cubic metals, they gave up to 7% more in NiAl, and about twice as much in ReO₃.", "The mean free path isn't scaled to the converged plasma energy, and its convergence with the mesh for the Fermi surface wasn't checked. With an eighth of the points on the mesh for the Fermi surface, the resistivity comes out 2% higher, and changes by up to 3% along single directions, and the wire's differs by 1%. The full mesh's density of states is within 3% of the converged one. The phonons' own mesh wasn't refined. At q = (0, 0, 0.5) and q = (0.5, 0, 0.5) in the reciprocal axes of the cell that is given, where a distortion would double the primitive cell, the phonons are merely interpolated, so an instability there could be missed."]}, "run_times": {"this_property": ["r²SCAN single point, 2 runs (12 atoms): 13 s (36 k-points) and 27 s (243 k-points) on 4 vCPUs (Intel Xeon).", "r²SCAN relaxation (12 atoms, 144 k-points, 2 steps): 10 s on 16 vCPUs (Intel Xeon).", "r²SCAN DFPT electron–phonon coupling with its ground state, Boltzmann resistivity and Eliashberg equations (12 atoms, 108 k-points, 4-point q-mesh, 2,048-point fine k- and q-mesh): 47 min on 60 vCPUs (Intel Xeon).", "Together these used 47 vCPU-hours."]}}